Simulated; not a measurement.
{"material": "Bi(0001) on SrVO₃(110) (cubic perovskite structure)", "family": "metal films on metallic oxides", "design": {"metal": "Bi(0001)", "substrate": "SrVO3(110)"}, "interface": "Bi(0001) on SrVO₃(110) (cubic perovskite structure)", "metal_structure": "α-arsenic", "model": "A clean film on a clean face, at 0 K. It is strained to a common cell with at least six of its atoms to a layer, and never to a smaller one or a multiple of that, even where the two lattices match, so it usually meets the face at many different sites. The work of adhesion is the work to part them, or twice the metal's surface energy if that is less. The contact angle follows from it by the Young–Dupré equation.", "method": "r²SCAN+rVV10 with PAW at 450 eV, in the DFT code. The learned potential PET-MAD searched for the face's reconstruction and the film's placing, and DFT relaxed the lowest that it found, with the ceramic's lower half held and the film's outer layers rigid. There is no dipole correction. Each material's crystal and surface energy, and an insulator's band edges, were calculated once beforehand, and aren't among this design's timed runs.", "check_against_measurements": {"summary": "No measurement of wetting was found for these crystals, so the values are unchecked. On insulating oxides and halides, the same method's changes were 0.73 J/m² off, against 0.84 for predicting none.", "properties": {}}, "warnings": ["This face is polar, so half of its outermost plane was moved to the slab's other side. A real one may be compensated otherwise.", "There is no spin–orbit coupling, which weakens the bonds of metallic bismuth, and lowers the conduction edge of a compound of lead or bismuth."], "caution": "Some of these results are doubtful; see the notes after them.", "work_of_adhesion_J_per_m2": 0.38, "work_to_part_J_per_m2": 0.38, "work_to_part_before_sides_relax_J_per_m2": 0.39, "work_to_part_by_PET_MAD_J_per_m2": 0.18, "contact_angle_degrees": 77, "metal_surface_energy_J_per_m2": 0.31, "ceramic_surface_energy_mean_of_both_faces_J_per_m2": 1.66, "first_layer_above_highest_ceramic_atom_angstrom": 2.42, "first_layer_to_nearest_ceramic_atom": {"Bi–O": {"least_angstrom": 3.03, "mean_angstrom": 3.34}, "Bi–V": {"least_angstrom": 3.96, "mean_angstrom": 4.26}, "Bi–Sr": {"least_angstrom": 3.66, "mean_angstrom": 3.93}}, "in_the_top_angstrom_of_a_cell_of_the_bare_face": "1 O", "area_angstrom2": 123.7, "film_principal_strains": [0.0237, -0.0248], "angle_as_laid_between_film_shortest_in_plane_bond_and_face_shortest_repeat_degrees": 31.2, "k_mesh": [4, 2, 1], "crystals": ["SrVO₃ is indexed in Pm-3m, with a = 3.818 Å, as DFT relaxed it. It started from the Crystallography Open Database's entry 1512117, which PET-MAD relaxed first.", "Bi is indexed in R-3m, with a = 4.521 Å, c = 12.034 Å, as DFT relaxed it. It started from the Crystallography Open Database's entry 9009658, which PET-MAD relaxed first."], "structure_relaxed_by_PET_MAD": {"cell_angstrom": [[0.0, -7.636, 0.0], [16.198, -3.818, 0.0], [0.0, 0.0, 33.804]], "elements": ["O", "O", "O", "O", "O", "O", "V", "V", "V", "V", "V", "V", "O", "O", "O", "O", "O", "O", "Sr", "Sr", "Sr", "Sr", "Sr", "Sr", "O", "O", "O", "O", "O", "O", "O", "O", "O", "O", "O", "O", "V", "V", "V", "V", "V", "V", "O", "O", "O", "O", "O", "O", "Sr", "Sr", "Sr", "Sr", "Sr", "Sr", "O", "O", "O", "O", "O", "O", "O", "O", "O", "O", "O", "O", "V", "V", "V", "V", "V", "V", "O", "O", "O", "O", "O", "O", "Sr", "Sr", "Sr", "Sr", "Sr", "Sr", "O", "O", "O", "O", "O", "O", "O", "O", "O", "O", "O", "O", "V", "V", "V", "V", "V", "V", "O", "O", "O", "O", "O", "O", "Sr", "Sr", "Sr", "Sr", "Sr", "Sr", "O", "O", "O", "O", "O", "O", "Bi", "Bi", "Bi", "Bi", "Bi", "Bi", "Bi", "Bi", "Bi", "Bi", "Bi", "Bi", "Bi", "Bi", "Bi", "Bi", "Bi", "Bi", "Bi", "Bi", "Bi", "Bi", "Bi", "Bi", "Bi", "Bi", "Bi", "Bi", "Bi", "Bi", "Bi", "Bi", "Bi", "Bi", "Bi", "Bi", "Bi", "Bi", "Bi", "Bi", "Bi", "Bi"], "positions_angstrom": [[9.51, -5.726, 5.5], [4.111, -5.726, 5.5], [9.51, -9.543, 5.5], [4.111, -1.908, 5.5], [14.909, -5.726, 5.5], [14.909, -9.543, 5.5], [8.273, -5.718, 6.653], [2.874, -5.718, 6.653], [8.273, -9.536, 6.653], [2.874, -1.9, 6.653], [13.672, -5.718, 6.653], [13.672, -9.536, 6.653], [7.975, -7.637, 6.605], [2.576, -7.637, 6.605], [7.975, -3.819, 6.605], [2.576, -3.819, 6.605], [13.374, -7.637, 6.605], [13.374, -3.819, 6.605], [10.784, -7.632, 6.672], [5.385, -7.632, 6.672], [10.784, -3.814, 6.672], [5.385, -3.814, 6.672], [16.183, -7.632, 6.672], [16.183, -11.45, 6.672], [9.328, -5.727, 8.088], [3.929, -5.727, 8.088], [9.328, -9.545, 8.088], [3.929, -1.909, 8.088], [14.727, -5.727, 8.088], [14.727, -9.545, 8.088], [6.618, -5.727, 7.831], [1.218, -5.727, 7.831], [6.618, -1.909, 7.831], [1.218, -1.909, 7.831], [12.017, -5.727, 7.831], [12.017, -9.544, 7.831], [10.78, -5.728, 9.356], [5.38, -5.728, 9.356], [10.78, -9.545, 9.356], [5.38, -1.91, 9.356], [16.179, -5.728, 9.356], [16.179, -9.545, 9.356], [10.788, -7.635, 9.327], [5.389, -7.635, 9.327], [10.788, -3.817, 9.327], [5.389, -3.817, 9.327], [16.187, -7.635, 9.327], [16.187, -3.817, 9.327], [8.033, -7.636, 9.336], [2.634, -7.636, 9.336], [8.033, -3.818, 9.336], [2.634, -3.818, 9.336], [13.432, -7.636, 9.336], [13.432, -3.818, 9.336], [6.749, -5.727, 10.686], [1.35, -5.727, 10.686], [6.749, -1.909, 10.686], [1.35, -1.909, 10.686], [12.148, -5.727, 10.686], [12.148, -9.545, 10.686], [9.449, -5.727, 10.686], [4.049, -5.727, 10.686], [9.449, -9.545, 10.686], [4.049, -1.909, 10.686], [14.848, -5.727, 10.686], [14.848, -9.545, 10.686], [8.085, -5.725, 12.033], [2.686, -5.726, 12.032], [8.085, -1.907, 12.031], [2.688, -1.907, 12.029], [13.486, -5.725, 12.033], [13.484, -9.543, 12.034], [8.083, -7.634, 12.058], [2.69, -7.634, 12.059], [8.104, -3.817, 12.053], [2.701, -3.817, 12.05], [13.49, -7.635, 12.055], [13.497, -3.817, 12.059], [10.739, -7.635, 12.04], [5.345, -7.634, 12.042], [10.744, -3.818, 12.036], [5.338, -3.819, 12.035], [16.135, -7.636, 12.039], [16.144, -3.817, 12.039], [9.326, -5.734, 13.551], [3.928, -5.724, 13.551], [9.324, -9.531, 13.553], [3.927, -1.904, 13.549], [14.724, -5.732, 13.551], [14.725, -9.534, 13.555], [6.644, -5.704, 13.3], [1.246, -5.71, 13.298], [6.642, -1.932, 13.293], [1.245, -1.927, 13.292], [12.043, -5.724, 13.297], [12.044, -9.547, 13.296], [10.971, -5.727, 14.724], [5.572, -5.726, 14.73], [10.974, -9.542, 14.724], [5.575, -1.909, 14.72], [0.177, -1.907, 14.719], [0.175, -5.727, 14.729], [10.725, -7.632, 14.769], [5.33, -7.634, 14.743], [10.681, -3.813, 14.757], [5.281, -3.811, 14.791], [16.108, -7.63, 14.791], [16.11, -3.816, 14.73], [8.108, -7.629, 14.775], [2.72, -7.629, 14.77], [8.11, -3.815, 14.741], [2.696, -3.814, 14.736], [13.502, -7.631, 14.764], [13.517, -3.812, 14.77], [6.788, -5.715, 15.913], [1.393, -5.747, 15.91], [6.804, -1.909, 15.897], [1.397, -1.872, 15.899], [12.187, -5.688, 15.907], [12.193, -9.567, 15.906], [13.328, -15.1, 18.5], [10.943, -11.282, 18.401], [8.712, -15.093, 18.447], [17.933, -15.107, 18.465], [15.552, -18.908, 18.386], [22.543, -15.104, 18.438], [20.238, -18.907, 18.403], [15.634, -16.373, 20.052], [13.266, -12.489, 20.028], [10.993, -16.367, 20.038], [20.247, -16.355, 20.051], [17.898, -12.496, 19.982], [8.661, -12.514, 20.043], [22.556, -20.15, 19.995], [13.288, -17.399, 22.68], [10.974, -13.581, 22.68], [8.66, -9.764, 22.68], [17.916, -17.399, 22.68], [15.602, -13.581, 22.68], [22.544, -17.399, 22.68], [20.23, -13.581, 22.68], [13.288, -14.854, 24.293], [10.974, -11.036, 24.293], [8.66, -14.854, 24.293], [17.916, -14.854, 24.293], [15.602, -18.672, 24.293], [22.544, -14.854, 24.293], [20.23, -18.672, 24.293], [15.602, -16.127, 26.691], [13.288, -12.309, 26.691], [10.974, -16.127, 26.691], [20.23, -16.127, 26.691], [17.916, -12.309, 26.691], [8.66, -12.309, 26.691], [22.544, -19.944, 26.691], [13.288, -17.399, 28.304], [10.974, -13.581, 28.304], [8.66, -9.764, 28.304], [17.916, -17.399, 28.304], [15.602, -13.581, 28.304], [22.544, -17.399, 28.304], [20.23, -13.581, 28.304]]}, "structure_relaxed_by_DFT": {"cell_angstrom": [[0.0, -7.636, 0.0], [16.198, -3.818, 0.0], [0.0, 0.0, 33.804]], "elements": ["O", "O", "O", "O", "O", "O", "V", "V", "V", "V", "V", "V", "O", "O", "O", "O", "O", "O", "Sr", "Sr", "Sr", "Sr", "Sr", "Sr", "O", "O", "O", "O", "O", "O", "O", "O", "O", "O", "O", "O", "V", "V", "V", "V", "V", "V", "O", "O", "O", "O", "O", "O", "Sr", "Sr", "Sr", "Sr", "Sr", "Sr", "O", "O", "O", "O", "O", "O", "O", "O", "O", "O", "O", "O", "V", "V", "V", "V", "V", "V", "O", "O", "O", "O", "O", "O", "Sr", "Sr", "Sr", "Sr", "Sr", "Sr", "O", "O", "O", "O", "O", "O", "O", "O", "O", "O", "O", "O", "V", "V", "V", "V", "V", "V", "O", "O", "O", "O", "O", "O", "Sr", "Sr", "Sr", "Sr", "Sr", "Sr", "O", "O", "O", "O", "O", "O", "Bi", "Bi", "Bi", "Bi", "Bi", "Bi", "Bi", "Bi", "Bi", "Bi", "Bi", "Bi", "Bi", "Bi", "Bi", "Bi", "Bi", "Bi", "Bi", "Bi", "Bi", "Bi", "Bi", "Bi", "Bi", "Bi", "Bi", "Bi", "Bi", "Bi", "Bi", "Bi", "Bi", "Bi", "Bi", "Bi", "Bi", "Bi", "Bi", "Bi", "Bi", "Bi"], "positions_angstrom": [[9.51, -5.726, 5.5], [4.111, -5.726, 5.5], [9.51, -9.543, 5.5], [4.111, -1.908, 5.5], [14.909, -5.726, 5.5], [14.909, -9.543, 5.5], [8.273, -5.718, 6.653], [2.874, -5.718, 6.653], [8.273, -9.536, 6.653], [2.874, -1.9, 6.653], [13.672, -5.718, 6.653], [13.672, -9.536, 6.653], [7.975, -7.637, 6.605], [2.576, -7.637, 6.605], [7.975, -3.819, 6.605], [2.576, -3.819, 6.605], [13.374, -7.637, 6.605], [13.374, -3.819, 6.605], [10.784, -7.632, 6.672], [5.385, -7.632, 6.672], [10.784, -3.814, 6.672], [5.385, -3.814, 6.672], [16.183, -7.632, 6.672], [16.183, -11.45, 6.672], [9.328, -5.727, 8.088], [3.929, -5.727, 8.088], [9.328, -9.545, 8.088], [3.929, -1.909, 8.088], [14.727, -5.727, 8.088], [14.727, -9.545, 8.088], [6.618, -5.727, 7.831], [1.218, -5.727, 7.831], [6.618, -1.909, 7.831], [1.218, -1.909, 7.831], [12.017, -5.727, 7.831], [12.017, -9.544, 7.831], [10.78, -5.728, 9.356], [5.38, -5.728, 9.356], [10.78, -9.545, 9.356], [5.38, -1.91, 9.356], [16.179, -5.728, 9.356], [16.179, -9.545, 9.356], [10.788, -7.635, 9.327], [5.389, -7.635, 9.327], [10.788, -3.817, 9.327], [5.389, -3.817, 9.327], [16.187, -7.635, 9.327], [16.187, -3.817, 9.327], [8.033, -7.636, 9.336], [2.634, -7.636, 9.336], [8.033, -3.818, 9.336], [2.634, -3.818, 9.336], [13.432, -7.636, 9.336], [13.432, -3.818, 9.336], [6.749, -5.727, 10.686], [1.35, -5.727, 10.686], [6.749, -1.909, 10.686], [1.35, -1.909, 10.686], [12.148, -5.727, 10.686], [12.148, -9.545, 10.686], [9.449, -5.727, 10.686], [4.049, -5.727, 10.686], [9.449, -9.545, 10.686], [4.049, -1.909, 10.686], [14.848, -5.727, 10.686], [14.848, -9.545, 10.686], [8.081, -5.725, 12.017], [2.682, -5.725, 12.019], [8.083, -1.908, 12.016], [2.684, -1.909, 12.018], [13.482, -5.726, 12.016], [13.482, -9.543, 12.017], [8.082, -7.634, 12.044], [2.686, -7.634, 12.049], [8.098, -3.817, 12.04], [2.696, -3.817, 12.036], [13.485, -7.634, 12.038], [13.493, -3.816, 12.046], [10.737, -7.637, 12.037], [5.341, -7.635, 12.037], [10.74, -3.818, 12.038], [5.336, -3.821, 12.036], [16.134, -7.639, 12.036], [16.142, -3.817, 12.038], [9.32, -5.727, 13.537], [3.921, -5.717, 13.54], [9.316, -9.533, 13.535], [3.917, -1.909, 13.535], [14.717, -5.731, 13.536], [14.716, -9.528, 13.538], [6.634, -5.708, 13.295], [1.233, -5.708, 13.293], [6.627, -1.928, 13.28], [1.229, -1.928, 13.283], [12.033, -5.725, 13.29], [12.028, -9.544, 13.286], [10.962, -5.734, 14.713], [5.562, -5.736, 14.722], [10.966, -9.548, 14.716], [5.567, -1.91, 14.709], [0.165, -1.916, 14.709], [0.166, -5.737, 14.722], [10.702, -7.633, 14.747], [5.308, -7.635, 14.711], [10.673, -3.808, 14.736], [5.269, -3.808, 14.782], [16.081, -7.628, 14.784], [16.094, -3.814, 14.701], [8.085, -7.631, 14.721], [2.693, -7.632, 14.734], [8.089, -3.819, 14.708], [2.688, -3.819, 14.714], [13.483, -7.634, 14.715], [13.494, -3.817, 14.721], [6.781, -5.722, 15.9], [1.39, -5.744, 15.895], [6.806, -1.889, 15.872], [1.393, -1.862, 15.879], [12.175, -5.686, 15.895], [12.199, -9.555, 15.884], [13.336, -15.028, 18.363], [10.933, -11.211, 18.307], [8.714, -15.035, 18.342], [17.929, -15.048, 18.358], [15.567, -18.842, 18.274], [22.519, -15.052, 18.332], [20.239, -18.849, 18.292], [15.614, -16.301, 19.976], [13.275, -12.428, 19.936], [10.999, -16.284, 19.951], [20.226, -16.298, 19.989], [17.906, -12.431, 19.899], [8.647, -12.454, 19.974], [22.552, -20.088, 19.91], [13.29, -17.447, 22.434], [10.976, -13.629, 22.434], [8.663, -9.811, 22.434], [17.918, -17.447, 22.434], [15.604, -13.629, 22.434], [22.546, -17.447, 22.434], [20.232, -13.629, 22.434], [13.29, -14.901, 24.047], [10.976, -11.084, 24.047], [8.663, -14.901, 24.047], [17.918, -14.901, 24.047], [15.604, -18.719, 24.047], [22.546, -14.901, 24.047], [20.232, -18.719, 24.047], [15.604, -16.174, 26.445], [13.29, -12.356, 26.445], [10.976, -16.174, 26.445], [20.232, -16.174, 26.445], [17.918, -12.356, 26.445], [8.663, -12.356, 26.445], [22.546, -19.992, 26.445], [13.29, -17.447, 28.058], [10.976, -13.629, 28.058], [8.663, -9.811, 28.058], [17.918, -17.447, 28.058], [15.604, -13.629, 28.058], [22.546, -17.447, 28.058], [20.232, -13.629, 28.058]]}, "notes_on_the_results": {"known_limit": "There is no Hubbard U, and no spin unless the metal is a magnet, so the oxide's metal ions at the cut face may be poorly described. "}, "run_times": ["search of a film's placings with PET-MAD (162 atoms): 154 s on 16 vCPUs (AMD EPYC).", "r²SCAN+rVV10 relaxation of a slab, 5 runs (42 to 162 atoms): 72 to 634 s each on 16 vCPUs (AMD EPYC, Intel Xeon)."]}